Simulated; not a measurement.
{"formula": "La2ScTiS6", "space_group": "P2_1/c", "property": "magnetic ground state among collinear orders", "method": {"name": "r²SCAN", "program": "dft", "known_error": "On insulators without a U in our tests, it told rightly whether a magnet has a net moment or is an antiferromagnet in 124 of 135, missed measured ordered moments by 0.4 μB on average, and gave an order to 9 of 22 that really have none. Its competing phases and elements may have used one too. Put on one zero, their energies agreed within 0.13 meV per atom in nine of ten, but about one magnetic run in fifty ended in another state."}, "notes": ["The moments are spins alone, and a site's is that within a sphere whose radius is about 0.4 of its atom's shortest bond."], "caution": "Some of these results are doubtful; see the notes after them.", "structure": {"cell": {"a": 6.5, "b": 7.187, "c": 11.424, "beta": 123.85}, "sites": [["La", "4e", 0.2871, 0.0949, 0.7505], ["Sc", "2a", 0, 0, 0], ["Ti", "2d", 0.5, 0, 0.5], ["S", "4e", 0.1439, 0.0267, 0.2559], ["S", "4e", 0.2388, 0.6881, 0.0541], ["S", "4e", 0.3749, 0.1925, 0.0544]], "relaxed_in": "r²SCAN", "starting_structure": "a calculated one from the Alexandria database"}, "values": {"magnetic_order": "antiferromagnetic", "kind_of_order_is_decided_in_this_method": false, "net_moment_μB_per_formula_unit": 0.0, "site_moments_μB": {"Ti": [0.71, -0.71]}, "list_of_orders": [{"order": "the ground state's order (spins opposed in none of the Ti–Ti pairs at 6.50 Å, half at 6.75 Å and all at 7.19 Å)", "energy_meV_per_magnetic_atom": -0.5}, {"order": "parallel spins", "energy_meV_per_magnetic_atom": 0}, {"order": "spins opposed in all of the Ti–Ti pairs at 6.50 Å, half at 6.75 Å and all at 7.19 Å", "energy_meV_per_magnetic_atom": 0.5}, {"order": "spins opposed in all of the Ti–Ti pairs at 6.50 Å, none at 6.75 Å and none at 7.19 Å", "energy_meV_per_magnetic_atom": 2.0}]}, "ground_state": {"method": "r²SCAN", "program": "dft", "energy_above_hull_meV_per_atom": 12}, "notes_on_the_results": {"notes": ["By their coarse meshes of k-points, the list's energies can be several meV off.", "The magnetic order is undecided, since the lowest states are too close to rank with confidence. One of them has a net moment of 1.0 μB per formula unit, and the values are for another. Spins are parallel out to 6.50 Å, and opposed in half of the Ti–Ti pairs at 6.75 Å and in half at 6.81 Å. The spins form alternating (011) layers, 5.7 Å apart. With its spins parallel, the net moment is 1.00 μB per formula unit, which counts the spin outside the spheres too.", "This is the lowest state found from nine collinear starts. The list's distances and energies, per Ti, are from rougher runs with fewer k-points, on the structure relaxed from parallel spins. With the full k-points, and relaxed only where that promised a gain, this state lies 0.4 meV per Ti below parallel spins. Relaxing this order promised next to no gain, so its structure is the one to which the parallel start relaxed. The gap depends on the order: in r²SCAN and on the same k-points, another state, with a net moment of 1.0 μB per formula unit, has a gap that is 0.23 eV narrower. The list leaves out further states, from +2.6 up.", "Without a U, the gap in r²SCAN of a compound with moments on an open d shell can be several times too narrow."]}}